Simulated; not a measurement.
{"material": "amorphous SiO₂/largely crystalline HfO₂ with an oxide layer of 50% Sm and 50% Ti", "family": "dipole layers between amorphous silica and largely crystalline hafnia", "design": {"dopant": "Ti", "codopant": "Sm", "share": 50}, "added_cations_1e14_per_cm2": {"Sm": 3.63, "Ti": 3.63}, "method": "Learned potentials made this structure. NEP89 quenched the two films, and PET-MAD relaxed them, and then, with every mass set to 25 u, melted the middle of the stack at 5000 K, held it at 3200 K for 4.5 ps, cooled it to 1400 K in 9 ps and then to 100 K, and relaxed it. r²SCAN in our DFT code at 500 eV (PAW, Γ point, dipole correction) then relaxed it for up to 12 steps, towards 0.12 eV/Å. Atoms tagged 0 stayed where the potentials put them, and those tagged 2 moved as one body. The undoped stacks' and crystalline oxides' values were calculated beforehand in our DFT code, with the same PAW files. A threshold shift is the vacuum step of a blank, which is the same stack with a layer of HfO₂, less this stack's. The learned potential is poor for open 4f shells, so it melted Y in place of Sm, and only the DFT relaxation tells the two apart. There Sm is trivalent, with its 4f electrons held in the core, so their levels are left out of the gap.", "check_against_measurements": "This method missed its check: for six elements, differences between mean shifts were 0.32 V off, where 0.25 was allowed and predicting no change gives 0.44. That supports a large change's direction, and not its size. The other quantities are unchecked. No measured shift was compared for Sm. Measured with Ti alone, in other stacks: about +0.25 V for 1 nm of its oxide (Maeng et al., Applied Physics Letters 96, 082905, 2010).", "limits": "There is no silicon channel, gate metal or fixed charge, and the layer was put at the interface by hand. The potentials have no explicit long-range electrostatics. PET-MAD's energies favour large dipoles more than r²SCAN's do, so it probably exaggerates differences between layers. The slab's free faces can set its gap. The melt's height is fixed by an assumed volume for each oxide, which the added thickness mostly repeats.", "note": "This is one small glass. Its step scatters from glass to glass by 0.6 to 1.2 V, depending on the layer, so only the mean of many is a prediction. A state's shares are as our DFT code divides it among the atoms, and another division would give other shares.", "caution": "Some of these results are doubtful; see the notes after them.", "zero_of_the_shifts": "The blank only adds HfO₂ to HfO₂, which should shift nothing, yet its vacuum step lies 0.26 ± 0.05 V from that of the stack with no layer, for an unknown cause. So the zero of these shifts is unsure by about that much, and those from the blank were mostly more negative than the measured ones. This layer's mean shift is negative from the blank and positive from the stack with no layer, so the calculation doesn't show which way it moves a threshold.", "threshold_shift_of_all_cells_V": {"mean": -0.202, "standard_error": 0.065, "cells": 126, "mean_from_the_stack_with_no_layer": 0.062}, "r2SCAN": {"vacuum_step_hafnia_less_silica_eV": -1.113, "slab_gap_eV": 3.453, "highest_filled_state_shares": {"Si": 0.0, "O": 0.95, "Hf": 0.05, "Sm": 0.0, "Ti": 0.0}, "lowest_empty_state_shares": {"Si": 0.0, "O": 0.21, "Hf": 0.04, "Sm": 0.0, "Ti": 0.74}, "threshold_shift_V": 0.152, "largest_force_left_eV_per_angstrom": 0.22, "dopants": {"Sm": {"effective_coordination_number": 5.67, "oxygen_bond_angstrom": 2.351, "share_of_its_oxygens_on_Si": 0.41, "share_of_its_oxygens_on_Hf": 0.55}, "Ti": {"effective_coordination_number": 4.35, "oxygen_bond_angstrom": 1.866, "share_of_its_oxygens_on_Si": 0.39, "share_of_its_oxygens_on_Hf": 0.61}}, "Si_O_Si_bridges": 42, "oxygens_on_one_Si": 12, "O_O_bonds": 0}, "structure_from_the_learned_potentials": {"cell_angstrom": [10.5, 10.5, 29.0], "elements": "Si O Si O O Si Si O Si O O O O Si O Si O O O O Si O Si O O Si Si Si O O O O Si O O Si O O O Si O O O Si O Si O O O O O O O Si Si O O O O O O O Si Si Si O Si O O Si O O Hf Hf Hf Hf Hf O O O Hf Hf O Hf Hf O O O O O O Hf O O O O O O Hf Hf O Hf O O O O O O Hf O O O Hf O Hf O Hf Hf O O O O O Hf O Hf O O O O O Hf Hf O Hf Hf O O O O O O O O O O Sm O O Sm O O O Ti Sm Ti O O Ti Sm O O O O Ti O", "tags": "1111001010010000000001011110000101010010101000101011001100011111111100112221222221112211211212121111121211121212221211212212121212211221211121221111111111111111111111", "positions_angstrom": [[7.187, 4.794, 9.062], [7.172, 0.635, 12.839], [0.55, 2.321, 12.64], [1.129, 1.196, 13.663], [0.617, 8.298, 5.684], [5.634, 7.336, 8.365], [5.652, 4.17, 11.734], [6.863, 6.361, 8.815], [6.774, 0.107, 14.342], [8.092, 10.269, 7.761], [0.619, 5.64, 5.82], [4.871, 7.826, 9.692], [3.835, 1.949, 5.194], [0.667, 4.243, 6.65], [4.625, 6.351, 7.539], [8.202, 0.136, 6.166], [4.425, 3.103, 7.436], [7.179, 9.641, 5.354], [0.771, 4.534, 8.249], [8.822, 2.155, 8.395], [4.677, 1.736, 8.274], [6.163, 4.104, 10.135], [8.435, 2.931, 7.028], [2.501, 8.819, 9.616], [6.874, 4.283, 12.848], [3.764, 6.349, 12.795], [2.558, 1.373, 10.631], [1.352, 7.004, 6.28], [7.817, 1.752, 6.043], [5.42, 7.312, 5.193], [9.778, 3.491, 6.328], [10.487, 8.973, 10.182], [3.579, 0.453, 5.837], [0.283, 6.087, 10.249], [2.006, 3.444, 6.218], [3.362, 7.597, 10.234], [9.753, 10.49, 5.686], [1.272, 7.04, 7.914], [3.342, 7.701, 11.877], [5.799, 8.831, 5.759], [3.026, 0.372, 11.807], [2.869, 7.014, 5.732], [1.721, 2.561, 11.481], [7.788, 0.97, 8.809], [6.238, 1.427, 8.598], [0.658, 9.84, 6.182], [8.593, 4.815, 9.862], [2.009, 0.063, 5.628], [8.67, 7.306, 11.074], [0.725, 9.852, 7.791], [8.029, 0.568, 10.351], [8.16, 10.354, 15.077], [3.978, 0.544, 7.415], [3.627, 3.347, 6.04], [9.807, 8.372, 11.528], [1.368, 0.681, 9.788], [5.976, 8.555, 7.352], [4.214, 4.76, 5.441], [7.401, 4.099, 7.551], [0.359, 7.702, 12.58], [9.293, 9.728, 12.289], [3.758, 1.849, 9.638], [9.318, 5.807, 10.883], [1.301, 5.879, 9.045], [8.51, 0.612, 11.896], [4.777, 5.548, 11.817], [1.154, 9.657, 9.315], [9.562, 5.231, 12.356], [4.566, 9.791, 5.276], [4.319, 6.324, 5.936], [9.567, 1.846, 12.111], [2.755, 6.146, 9.741], [6.934, 4.438, 22.275], [9.521, 2.685, 23.374], [4.271, 9.687, 23.367], [9.669, 9.673, 16.129], [9.523, 9.684, 23.371], [8.374, 0.938, 23.799], [5.524, 6.186, 21.791], [2.803, 6.187, 21.986], [1.687, 4.438, 22.278], [5.5, 6.326, 19.523], [4.129, 0.492, 17.058], [0.485, 2.824, 19.248], [9.52, 6.183, 23.373], [5.565, 4.44, 23.75], [9.615, 7.99, 19.986], [3.35, 10.16, 14.396], [0.314, 7.94, 23.74], [9.064, 7.791, 16.673], [0.74, 9.367, 15.166], [1.687, 7.938, 22.27], [3.95, 8.215, 16.57], [8.373, 4.438, 23.802], [4.305, 8.148, 19.549], [0.314, 4.433, 23.748], [10.499, 4.021, 17.562], [1.398, 0.946, 20.065], [4.764, 2.507, 16.469], [2.836, 7.632, 18.19], [4.218, 0.732, 19.773], [6.936, 7.933, 22.272], [9.529, 9.821, 18.308], [2.8, 2.69, 21.99], [6.79, 0.955, 20.141], [1.109, 6.694, 17.89], [6.202, 4.441, 19.994], [0.276, 2.68, 21.792], [5.523, 2.561, 19.616], [8.055, 6.184, 21.98], [6.792, 7.953, 20.182], [5.521, 2.696, 21.791], [6.937, 0.938, 22.272], [2.8, 9.688, 21.979], [0.496, 9.546, 19.692], [5.563, 0.939, 23.739], [8.155, 1.069, 18.169], [5.596, 9.704, 19.699], [8.374, 7.93, 23.799], [1.215, 4.492, 20.12], [8.05, 2.689, 21.985], [3.124, 7.941, 23.797], [9.005, 5.97, 18.576], [4.271, 2.689, 23.376], [1.627, 7.854, 20.123], [1.685, 0.937, 22.272], [9.202, 2.077, 19.437], [3.124, 0.936, 23.798], [5.94, 9.227, 14.667], [0.273, 9.689, 21.786], [5.564, 7.938, 23.743], [8.202, 7.977, 18.52], [9.408, 5.603, 16.544], [3.123, 4.441, 23.807], [4.272, 6.188, 23.376], [0.214, 6.239, 19.607], [5.523, 9.683, 21.784], [6.578, 6.805, 17.93], [2.051, 9.641, 18.28], [4.013, 2.828, 18.33], [0.28, 6.183, 21.793], [2.32, 5.611, 12.982], [0.314, 0.933, 23.746], [8.047, 9.685, 21.99], [4.399, 6.67, 14.21], [7.563, 5.989, 15.375], [1.646, 9.497, 13.246], [4.075, 5.983, 18.13], [4.754, 2.924, 12.155], [5.356, 6.372, 16.089], [5.641, 1.195, 14.943], [1.575, 1.934, 17.753], [6.962, 9.73, 18.171], [4.455, 9.727, 15.653], [3.589, 1.781, 13.473], [7.331, 4.373, 14.642], [0.559, 3.614, 13.631], [0.276, 5.881, 15.118], [0.561, 5.596, 13.386], [0.553, 2.695, 15.831], [9.546, 1.241, 16.69], [8.858, 3.818, 15.464], [6.524, 2.22, 17.826], [5.752, 4.106, 15.659], [2.867, 0.846, 18.45], [3.106, 2.705, 15.427]]}, "structure_after_r2SCAN": {"cell_angstrom": [10.5, 10.5, 29.0], "elements": "Si O Si O O Si Si O Si O O O O Si O Si O O O O Si O Si O O Si Si Si O O O O Si O O Si O O O Si O O O Si O Si O O O O O O O Si Si O O O O O O O Si Si Si O Si O O Si O O Hf Hf Hf Hf Hf O O O Hf Hf O Hf Hf O O O O O O Hf O O O O O O Hf Hf O Hf O O O O O O Hf O O O Hf O Hf O Hf Hf O O O O O Hf O Hf O O O O O Hf Hf O Hf Hf O O O O O O O O O O Sm O O Sm O O O Ti Sm Ti O O Ti Sm O O O O Ti O", "tags": "1111001010010000000001011110000101010010101000101011001100011111111100112221222221112211211212121111121211121212221211212212121212211221211121221111111111111111111111", "positions_angstrom": [[7.246, 4.818, 9.046], [7.316, 0.7, 12.797], [0.601, 2.287, 12.589], [1.181, 1.137, 13.561], [0.617, 8.298, 5.684], [5.634, 7.336, 8.365], [5.864, 4.328, 11.707], [6.863, 6.361, 8.815], [7.228, 0.285, 14.371], [8.092, 10.269, 7.761], [0.619, 5.64, 5.82], [4.935, 7.842, 9.705], [3.835, 1.949, 5.194], [0.667, 4.243, 6.65], [4.625, 6.351, 7.539], [8.202, 0.136, 6.166], [4.425, 3.103, 7.436], [7.179, 9.641, 5.354], [0.771, 4.534, 8.249], [8.822, 2.155, 8.395], [4.677, 1.736, 8.274], [6.222, 4.142, 10.098], [8.435, 2.931, 7.028], [2.634, 8.866, 9.432], [7.149, 4.563, 12.683], [3.862, 6.467, 12.71], [2.6, 1.343, 10.583], [1.352, 7.004, 6.28], [7.817, 1.752, 6.043], [5.42, 7.312, 5.193], [9.778, 3.491, 6.328], [10.691, 8.829, 10.208], [3.579, 0.453, 5.837], [0.39, 5.996, 10.329], [2.006, 3.444, 6.218], [3.394, 7.623, 10.116], [9.753, 10.49, 5.686], [1.272, 7.04, 7.914], [3.33, 7.743, 11.748], [5.799, 8.831, 5.759], [3.182, 0.41, 11.743], [2.869, 7.014, 5.732], [1.79, 2.548, 11.423], [7.788, 0.97, 8.809], [6.238, 1.427, 8.598], [0.658, 9.84, 6.182], [8.647, 4.869, 9.869], [2.009, 0.063, 5.628], [8.813, 7.307, 11.144], [0.725, 9.852, 7.791], [8.086, 0.537, 10.319], [8.727, 10.518, 14.812], [3.978, 0.544, 7.415], [3.627, 3.347, 6.04], [9.971, 8.364, 11.584], [1.381, 0.648, 9.797], [5.976, 8.555, 7.352], [4.214, 4.76, 5.441], [7.401, 4.099, 7.551], [0.51, 7.688, 12.664], [9.417, 9.75, 12.206], [3.769, 1.888, 9.616], [9.394, 5.791, 10.941], [1.324, 5.867, 9.04], [8.62, 0.622, 11.837], [4.968, 5.702, 11.827], [1.22, 9.634, 9.283], [9.67, 5.256, 12.443], [4.566, 9.791, 5.276], [4.319, 6.324, 5.936], [9.63, 1.902, 12.016], [2.805, 6.158, 9.676], [7.46, 5.122, 22.112], [10.047, 3.369, 23.21], [4.797, 10.371, 23.203], [10.253, 10.078, 15.958], [10.049, 10.368, 23.208], [8.9, 1.622, 23.636], [6.051, 6.87, 21.627], [3.329, 6.871, 21.822], [2.213, 5.122, 22.114], [5.971, 6.988, 19.345], [4.629, 1.06, 17.078], [0.935, 3.417, 19.264], [10.046, 6.868, 23.209], [6.091, 5.124, 23.586], [10.089, 8.647, 19.857], [3.805, 10.734, 14.349], [0.84, 8.624, 23.576], [9.501, 8.237, 16.501], [1.384, 9.436, 15.272], [2.213, 8.622, 22.106], [4.302, 8.83, 16.435], [8.899, 5.122, 23.638], [4.792, 8.848, 19.372], [0.84, 5.117, 23.584], [10.685, 4.533, 17.663], [1.99, 1.596, 19.982], [5.316, 3.026, 16.305], [3.265, 8.284, 18.075], [4.73, 1.45, 19.691], [7.462, 8.617, 22.108], [10.017, 10.284, 18.041], [3.326, 3.374, 21.826], [7.298, 1.609, 19.972], [1.578, 7.277, 17.769], [6.729, 5.12, 19.833], [0.802, 3.364, 21.628], [6.069, 3.237, 19.438], [8.581, 6.868, 21.816], [7.279, 8.625, 20.007], [6.048, 3.38, 21.627], [7.464, 1.622, 22.108], [3.326, 10.372, 21.815], [0.92, 10.243, 19.531], [6.089, 1.623, 23.575], [8.646, 1.589, 17.974], [6.069, 10.385, 19.542], [8.9, 8.614, 23.636], [1.717, 5.159, 19.992], [8.576, 3.373, 21.821], [3.65, 8.625, 23.633], [9.432, 6.596, 18.508], [4.797, 3.373, 23.212], [2.087, 8.552, 19.959], [2.211, 1.621, 22.108], [9.888, 2.17, 19.364], [3.65, 1.62, 23.634], [6.342, 9.454, 14.792], [0.799, 10.373, 21.622], [6.091, 8.622, 23.579], [8.678, 8.581, 18.384], [9.67, 6.11, 16.481], [3.649, 5.125, 23.643], [4.798, 6.872, 23.212], [0.686, 6.884, 19.474], [6.049, 10.367, 21.62], [7.056, 7.402, 17.743], [2.482, 10.346, 18.158], [4.586, 3.477, 18.131], [0.806, 6.867, 21.629], [2.528, 5.543, 12.874], [0.84, 1.617, 23.582], [8.573, 10.369, 21.826], [4.32, 7.117, 14.082], [8.008, 6.531, 15.07], [2.227, 9.444, 13.274], [4.501, 6.651, 18.051], [5.045, 3.065, 12.184], [5.806, 7.124, 15.783], [6.315, 1.427, 15.16], [2.063, 2.681, 17.758], [7.442, 10.355, 18.0], [4.89, 10.364, 15.648], [3.453, 2.277, 13.336], [7.733, 4.864, 14.448], [0.803, 3.636, 13.498], [0.663, 5.871, 15.096], [0.763, 5.696, 13.309], [0.906, 3.339, 15.851], [9.987, 1.678, 16.442], [9.086, 4.276, 15.498], [7.099, 2.876, 17.681], [6.162, 4.679, 15.439], [3.342, 1.532, 18.414], [3.574, 3.139, 15.382]]}, "notes_on_the_results": {"known_limit": "Where our DFT code holds a lanthanide's 4f shell in the core, it uses pslibrary's PAW files with an added f projector. That projector was set by agreement with VASP, so a repeat in VASP isn't wholly independent. "}, "run_times": ["melt and quench of 2 cells with the learned potential PET-MAD, 64 runs (166 atoms): 2,433 to 7,972 s each on 4 vCPUs (AMD EPYC, Intel Xeon).", "r²SCAN relaxation in our DFT code, 128 runs (166 atoms): 126 to 1,040 s each on 16 vCPUs (AMD EPYC, Intel Xeon).", "HSE06 single point in our DFT code, 4 runs (166 atoms): 474 to 921 s each on 16 vCPUs (AMD EPYC)."]}